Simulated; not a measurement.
{"formula": "Y2IrGe2", "space_group": "C2/m", "property": "plasma frequency and Fermi velocity", "method": {"name": "r²SCAN", "program": "The DFT code and BoltzTraP2 26.3.1", "known_error": "In our tests on 28 metals, its plasma frequencies missed the measured ones by 13% in the median and were mostly too high, most of all in the magnets Fe and FeSn, at 1.7 and 2.6 times the measured."}, "notes": ["BoltzTraP2 interpolated the bands from 1990 irreducible k-points. The sums over the Fermi surface are at 300 K, without spin–orbit coupling. The plasma frequency is Drude's, unscreened. All electrons are taken to have one mean free path λ, which isn't calculated. Correlations that make electrons heavier are left out."], "structure": {"cell": {"a": 10.506, "b": 4.291, "c": 10.315, "beta": 116.96}, "sites": [["Y", "4i", 0.0103, 0, 0.3315], ["Y", "4i", 0.1904, 0, 0.118], ["Ir", "4i", 0.2707, 0, 0.665], ["Ge", "4i", 0.3505, 0, 0.4462], ["Ge", "4i", 0.482, 0, 0.1156]], "relaxed_in": "r²SCAN", "starting_structure": "a calculated one, made by putting other elements into a structure from the Materials Project or the Crystallography Open Database and relaxing it with the learned potential PET-OMat"}, "values": {"plasma_frequency_eV": 2.91, "rms_fermi_velocity_1e5_m_per_s": 4.17, "resistivity_times_mean_free_path_1e-16_ohm_m2": 26.2, "lowest_plasma_frequency_eV": 2.4, "highest_plasma_frequency_eV": 3.59, "resistivity_times_mean_free_path_along_best_axis_1e-16_ohm_m2": 19.9, "resistivity_times_mean_free_path_along_worst_axis_1e-16_ohm_m2": 34.7}, "ground_state": {"method": "r²SCAN", "program": "dft", "energy_above_hull_meV_per_atom": 0, "magnetic_order": "none"}, "notes_on_the_results": {"notes": ["The plasma frequency is 3.59 eV along b, 2.59 at 11° from a and 2.40 at 11° from the normal to the ab plane, with a root mean square of 2.91. On their own k-mesh, these sums have 0.39 states per eV and atom at the Fermi level.", "The resistivity times λ is 19.9 × 10⁻¹⁶ Ω m² along b, 28.0 at 19° from a and 34.7 at 19° from the normal to the ab plane, with a harmonic mean of 26.2."]}, "run_times": {"this_property": ["r²SCAN single point with band energies, 8 runs (10 atoms, 240 k-points): from 13 s (bands at 128 k-points) to 41 s (bands at 995 k-points) on 16 vCPUs (AMD EPYC), summing to 3.0 min.", "BoltzTraP2, band interpolation and Boltzmann transport, 4 runs (10 atoms): from 4 s (6 bands, 128 irreducible k-points) to 25 s (7 bands, 1,990 irreducible k-points) on 4 vCPUs (AMD EPYC), summing to 40 s.", "Together these used 50 vCPU-minutes."]}}